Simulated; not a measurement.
{"title": "H• breaking the last Si–O back bond of (*O)SiF₃, from the O side, on α-quartz SiO₂(0001) with 9.7 F per nm² (after 1 HF)", "sort": "a radical's attack on the last back bond", "process": "chemical etching, by neutral molecules or atoms in a vacuum, with no ions, light or solvent", "equation": "(*O)SiF₃ + H(g) → *OH + SiF₃(g)", "notation": "A star marks an atom that is bound to the rest of the solid, a dot a dangling bond, and (g) one molecule or atom in the gas.", "surface": "α-quartz SiO₂(0001) with 9.7 F per nm². The surface had already been through (*O)₂SiF₂ + HF(g) → (*O)SiF₃ + *OH. Each earlier step gave the lowest such product that a search found, whatever its barrier.", "molecules": ["H, hydrogen atom"], "series": [{"series": "A radical breaks one of a surface atom's bonds (the surface: α-quartz SiO₂(0001) with 9.7 F per nm²; the site: 1; the bond: to *O (a back bond); the atom's end groups: F₃; the atom's bonds to the solid: 1; the atom that the radical attacks: its neighbour; the earlier steps: 1 × HF)", "what_changes": "the etchant", "here": "H"}, {"series": "A radical breaks one of a surface atom's bonds (the etchant: H; the surface: α-quartz SiO₂(0001) with 9.7 F per nm²; the site: 1; the bond: to *O (a back bond); the atom's end groups: F₃; the atom's bonds to the solid: 1; the earlier steps: 1 × HF)", "what_changes": "the atom that the radical attacks", "here": "its neighbour"}, {"series": "A radical breaks one of a surface atom's bonds (the etchant: H; the atom's end groups: F₃; the atom's bonds to the solid: 1; the atom that the radical attacks: its neighbour; the earlier steps: 1 × HF; the kind of bond: one to the solid)", "what_changes": "the surface and its site", "here": "α-quartz SiO₂(0001) with 9.7 F per nm²; site 1; (*O)SiF₃; bond to *O (a back bond)"}, {"series": "A radical breaks one of a surface atom's bonds (the etchant: H; the surface: α-quartz SiO₂(0001) with 9.7 F per nm²; the site: 1; the atom's end groups at first: F₂; the atom that the radical attacks: its neighbour; the kind of bond: one to the solid; the earlier steps' gas: HF)", "what_changes": "the number of earlier steps on that atom", "here": "1, (*O)SiF₃, bond to *O (a back bond)"}], "method": {"slab": "The slab was cut from the bulk crystal, with five planes of Si. Its lowest layers are held at the bulk's places, and their cut bonds are capped with OH. Its top was annealed with the learned potential PET-MAD-S 1.6, and r²SCAN+rVV10 then chose among several forms. For this record DFT relaxed all but the 56 held atoms of the slab's 135 (Si₃₅H₁₅O₇₀F₁₅), in a periodic cell of 12.88 by 12.88 Å at 120° (1.44 nm²) that is 25 Å high. The cell's sides and the held atoms' places were set beforehand, with our DFT code, another plane-wave PAW code.", "dft": "Plane-wave PAW DFT in VASP 6.6.1, with a cutoff of 500 eV, the Γ point alone, Gaussian smearing of 0.01 eV and a dipole correction. Each gas is one molecule in a box, at the same cutoff. The PAW datasets are VASP's F_GW_new, H_GW, O_GW_new and Si, whose projectors are applied in real space on slabs. Structures were converged on r²SCAN+rVV10's own forces, to 0.03 eV/Å unless a doubt says otherwise, by our optimiser, in which a learned potential only chooses the next point. Each energy is then a single point from a fresh start, with its total moment held at a whole number. Where a closed shell on a slab had orbitals that polarise easily, or a narrow gap, a start with opposed moments was tried too, and a triplet if that won, if the gap was narrow or, in r²SCAN+rVV10, if one atom had filled and empty levels close together. A molecule with a small gap was tried at other total moments. Other methods began from r²SCAN+rVV10's moments, and on a slab kept an open shell's total. The lowest state is given, and that search can miss a lower one. The values in HSE06-D3(BJ), rev-vdW-DF2 and RPBE are such single points on r²SCAN+rVV10's structures, and not those methods' own minima or saddles. RPBE has no dispersion term, so can put a state that dispersion binds, as it does a large adsorbed molecule, far too high. Short launches in RPBE start each run, seed its spins, and print the charges of r²SCAN+rVV10's orbitals, which they then hold still. Their energies and forces, of which VASP can warn, aren't used. HSE06's exact exchange is on VASP's coarser grid (PRECFOCK = Fast), which by an estimate puts about 1% of such cases off by 0.02 to 0.05 eV, or over 10% of a small value.", "search": "Paths were searched with the potential PET-MAD (PET-MAD-S 1.6, learned from r²SCAN without spin), with D3(BJ) added. From 1 choice of reacting atoms it relaxed 102 poses with the bonds half made, tried to climb from 9 of them to saddles, and drove the bonds from 26 other starts, and found 1 path. One of the lowest paths was then tried in DFT. A path, or another reaction altogether, may exist. Beside those counts, a second search from 26 new starts, with another learned potential, offered DFT two further paths. Paths that begin after some other reaction were refused. The lowest product was also sought by a second search, from new starts. In a further try DFT led the etchant to the bond along 5 open lines, which PET-MAD had helped to choose. On a line, one of the etchant's atoms was held near points 0.2 Å apart while the rest relaxed roughly, and was then let go. Saddles were sought freely from the humps of any line that ended as asked. Of 5 starts, none gave the step's new bonds with no other change, and none took the etchant to another atom or bond.", "zero_point_terms": "They are harmonic, from the vibrations of 7 atoms at and around the reacting bonds, with all the others held. DFT's are from central differences of 0.03 Å, which soften the turning of an X–H, so that a free H₂'s or HF's reads up to about 200i cm⁻¹. "}, "known_errors": ["For five abstractions of H from silanes and germane by H or Br atoms in the gas, whose measured activation energies are 0.03 to 0.22 eV, r²SCAN+rVV10 and HSE06-D3(BJ) gave no barrier, and CCSD(T) on r²SCAN+rVV10's paths was 67% too low, so all missed our mark. The highest step of one atom's removal didn't predict the measured activation energies of eight whole etches of Si and SiO₂, and missed our mark. Three of those, all by halogens or their atoms, had a stage for which no path to a stable product was found, and the other five were off by 0.8 eV on average (about 80%). These checks, and any counts of repeated searches, are from calculations in our DFT code, another code. The quickest 26 of 28 steps that were searched afresh in both codes had the same sort of outcome, though in one a search found only a part of the path. Their r²SCAN+rVV10 barriers and other energies differed by a mean 0.018 eV (under 2%), and by at most 0.05 eV but for two reaction energies (0.13 and 0.28 eV), whose searches probably found different products. The other 2 weren't compared.", "In a random 44 steps with a whole barrier, a harder search from another seed moved that by a mean 0.04 eV (3%), and lowered no highest saddle by over 0.05 eV, but in two it found only a barrier 0.3 or 0.5 eV (5 or 48%) higher. Of eight with a partial or stray path, it lowered one by 1.05 eV (75% of those barriers' mean). Of 11 with no barrier, it gave a saddle in one. ", "Energies are electronic ones, extrapolated to no smearing, with no zero-point, thermal or entropy terms and no spin–orbit coupling. They hold for this slab and coverage, and the slab's size wasn't varied for this case.", "A surface that earlier steps prepared may not be in its lowest form. ", "So the lack of a path doesn't show that this step is hard."], "doubts": ["Semilocal DFT spreads an unpaired electron too widely, which usually lowers a radical's barriers, and can remove them."], "reacting_bonds": {"mechanism_searched": "The radical binds to O, and the bond parts. An attack on the bond's other atom is another step.", "where_the_product's_search_began": "directly", "bonds_to_form": ["O78–H136"], "bonds_to_break": ["Si85–O78"]}, "outcome": "No path for this step was found, so the barrier is unknown. The search ended thus: “The search hadn't ended after 326 DFT calculations.” The product is the lowest that a separate search with the potential found, relaxed by DFT.", "values": [{"quantity": "barrier", "definition": "No path was found.", "eV": null}, {"quantity": "adsorption energy", "definition": "The energy of the adsorbed complex less that of the reactants apart. It's negative where the gas binds, before it reacts. Only places near the reacting sites were searched.", "eV": {"r²SCAN+rVV10": -0.05, "HSE06-D3(BJ)": -0.02, "rev-vdW-DF2": -0.04, "RPBE": 0.04}, "agreement": "The slab's 3 methods with dispersion agree on the sign, and span 0.03 eV. RPBE, without dispersion, has the opposite sign to r²SCAN+rVV10.", "zero_point_term_to_add_eV": {"r²SCAN+rVV10": 0.02}}, {"quantity": "reaction energy", "definition": "The energy of the products apart less that of the reactants apart. It's negative where the step releases energy.", "eV": {"r²SCAN+rVV10": 0.93, "HSE06-D3(BJ)": 0.85, "rev-vdW-DF2": 0.54, "RPBE": -0.08}, "agreement": "The slab's 3 methods with dispersion agree on the sign, and span 0.39 eV, or 42% of r²SCAN+rVV10's value. RPBE, without dispersion, has the opposite sign to r²SCAN+rVV10.", "zero_point_term_to_add_eV": {"r²SCAN+rVV10": 0.21}}], "states": {"about": "All of these are r²SCAN+rVV10's, unless a key names another method. An atom's number is its place in the cell, and a bonded neighbour is any atom within about 1.3 times the sum of the covalent radii, which at a saddle can be a mere contact. Energies count from the surface before the step, with any arriving gas far away. Stiff vibrations are the harmonic ones above 1300 cm⁻¹, of the atoms around the reacting bonds alone. An atom's moment is that within its Voronoi cell. A slab's gap and edges are those of the whole thin slab at its k-points, surface states and underside included, so they aren't the material's own. Where a molecule has no bound empty level, its LUMO is a state of its box. The dipole is the whole cell's, and is positive where its positive end is on top. Bader's charges are from VASP's smooth valence density, in basins that critic2 found, and in tests lay up to 0.23 e from those of our DFT code (about 6% of Si's, and 10% of H's). ", "in_order": [{"state": "the surface before the step", "is": "a minimum", "lengths_Å": {"Si85–O78": 1.59}, "bonded_neighbours_Å": {"O78": "Si85 1.59, Si66 1.61", "Si85": "F133 1.56, F134 1.57, F120 1.58, O78 1.59"}, "bader_charges_e": {"O78": -1.62, "Si85": 3.29}, "gap_eV": {"r²SCAN+rVV10": 6.56, "HSE06-D3(BJ)": 7.74}, "band_edges_from_the_vacuum_eV": {"r²SCAN+rVV10": {"highest_filled": -9.24, "lowest_empty": -2.67}, "HSE06-D3(BJ)": {"highest_filled": -10.19, "lowest_empty": -2.46}}, "dipole_e_Å": -0.73, "angles_deg": {"Si85–O78–Si66": 168}}, {"state": "the arriving gas", "is": "an atom of H", "bonded_neighbours_Å": {"H136": "none"}, "bader_charges_e": {"H136": 0.0}, "moments_muB": {"molecule": 1.0, "H136": 1.0}}, {"state": "the adsorbed complex", "is": "a minimum off the path, the lowest that was found with the gas whole, which may lie at another site", "energy_eV": -0.05, "lengths_Å": {"H136–Si86": 3.3, "H136–F123": 2.84}, "bonded_neighbours_Å": {"Si86": "F121 1.56, F127 1.58, O79 1.60, O71 1.61", "F123": "Si88 1.56", "H136": "none"}, "bader_charges_e": {"Si86": 3.27, "F123": -0.83, "H136": 0.01}, "moments_muB": {"cell": 1.0, "H136": 0.97}, "gap_eV": {"r²SCAN+rVV10": 5.33, "HSE06-D3(BJ)": 6.34}, "dipole_e_Å": -0.71}, {"state": "the surface after the step", "is": "a minimum", "lengths_Å": {"O78–H136": 0.97}, "stiff_vibrations_per_cm": [3607], "bonded_neighbours_Å": {"O78": "H136 0.97, Si66 1.60", "H136": "O78 0.97"}, "bader_charges_e": {"O78": -1.49, "H136": 0.69}, "gap_eV": {"r²SCAN+rVV10": 6.24, "HSE06-D3(BJ)": 7.43}, "band_edges_from_the_vacuum_eV": {"r²SCAN+rVV10": {"highest_filled": -8.91, "lowest_empty": -2.67}, "HSE06-D3(BJ)": {"highest_filled": -9.88, "lowest_empty": -2.45}}, "dipole_e_Å": -0.72}, {"state": "the leaving gas", "is": "a molecule of SiF₃", "bonded_neighbours_Å": {"Si85": "F133 1.58, F134 1.58, F120 1.58"}, "bader_charges_e": {"Si85": 2.51}, "moments_muB": {"molecule": 1.0, "Si85": 0.77}, "homo_lumo_gap_eV": {"r²SCAN+rVV10": 3.09, "HSE06-D3(BJ)": 3.75}}]}, "structures": {"about": "Positions in Å of the reacting groups and the atoms that hold them, with the vacuum along +z. The minima and saddles are r²SCAN+rVV10's. The slab is periodic in its plane, so two bonded atoms may be printed a cell apart.", "the surface before the step": "Si66 -2.30 12.14 12.49; O78 -2.56 11.17 13.75; Si85 -2.98 10.49 15.12; F120 -4.46 10.83 15.52; F133 -2.06 10.98 16.29; F134 -2.86 8.93 14.99", "the surface after the step": "Si66 -2.34 12.06 12.49; O78 -2.62 11.02 13.68; H136 -3.41 10.46 13.58"}, "notes_on_the_results": {"doubts": ["Its highest filled level lies at its back."]}, "run_times": ["search for the lowest product with the learned potential PET-MAD and D3(BJ), 2 runs (135 to 136 atoms): 287 to 502 s each on 16 vCPUs (AMD EPYC, Intel Xeon).", "r²SCAN+rVV10 relaxation in VASP, with the learned potential PET-MAD choosing the steps (133 atoms): 1,126 s on 16 vCPUs (AMD EPYC).", "r²SCAN+rVV10 single point in VASP, after a rough start in RPBE, 9 runs (132 to 136 atoms): 331 to 892 s each on 32 vCPUs (AMD EPYC, Intel Xeon).", "r²SCAN+rVV10 relaxation of a molecule in VASP, with the learned potential PET-MAD choosing the steps, 4 runs (1 to 4 atoms): 103 to 859 s each on 8 vCPUs (AMD EPYC).", "r²SCAN+rVV10 single point of a molecule in VASP, after a rough start in RPBE, 4 runs (1 to 4 atoms): 94 to 808 s each on 8 vCPUs (AMD EPYC).", "r²SCAN+rVV10 relaxation in VASP, with the learned potential PET-MAD choosing the steps, 8 runs (132 to 136 atoms): 339 to 3,131 s each on 32 vCPUs (AMD EPYC, Intel Xeon).", "relaxations with the learned potential PET-MAD and D3(BJ) (135 atoms): 573 s on 8 vCPUs (AMD EPYC).", "search for the step's paths with the learned potential PET-MAD and D3(BJ) (136 atoms): 6,829 s on 16 vCPUs (AMD EPYC).", "starts for a second search with the learned potential PET-MAD and D3(BJ) (136 atoms): 606 s on 8 vCPUs (AMD EPYC).", "searches for saddles and their ends with a learned potential, and not DFT (136 atoms): 78 s on one shared H100.", "single points on a second search's paths with the learned potential PET-MAD and D3(BJ) (136 atoms): 134 s on 4 vCPUs (AMD EPYC).", "r²SCAN+rVV10 search for saddles and their ends in VASP, with the learned potential PET-MAD choosing the steps (136 atoms): 86,682 s on 32 vCPUs (AMD EPYC).", "first guesses at the step's saddles with the learned potential PET-MAD and D3(BJ) (136 atoms): 580 s on 16 vCPUs (Intel Xeon).", "relaxations with a learned potential, and not DFT (132 atoms): 49 s on one shared H100.", "checks of the proposed structures with the learned potential PET-MAD and D3(BJ) (136 atoms): 29 s on 8 vCPUs (Intel Xeon).", "rev-vdW-DF2 single point of a molecule in VASP, after a rough start in RPBE, 2 runs (1 to 4 atoms): 72 to 278 s each on 8 vCPUs (AMD EPYC).", "RPBE single point of a molecule in VASP, after a rough start in RPBE, 2 runs (1 to 4 atoms): 32 to 124 s each on 8 vCPUs (AMD EPYC, Intel Xeon).", "HSE06-D3(BJ) single point of a molecule in VASP, after a rough start in RPBE, 2 runs (1 to 4 atoms): 55 to 286 s each on 8 vCPUs (AMD EPYC).", "rev-vdW-DF2 single point in VASP, after a rough start in RPBE, 3 runs (132 to 136 atoms): 193 to 381 s each on 16 vCPUs (AMD EPYC, Intel Xeon).", "RPBE single point in VASP, after a rough start in RPBE, 3 runs (132 to 136 atoms): 168 to 308 s each on 16 vCPUs (AMD EPYC, Intel Xeon).", "HSE06-D3(BJ) single point in VASP, after a rough start in RPBE, 3 runs (132 to 136 atoms): 489 to 1,012 s each on 32 vCPUs (AMD EPYC, Intel Xeon).", "r²SCAN+rVV10 force constants by finite differences in VASP, 3 runs (132 to 136 atoms): 1,841 to 7,226 s each on 32 vCPUs (AMD EPYC, Intel Xeon).", "r²SCAN+rVV10 force constants by finite differences in VASP, 2 runs (1 to 4 atoms): 307 to 1,974 s each on 8 vCPUs (AMD EPYC).", "search for open lines to the bond with the learned potential PET-MAD and D3(BJ) (136 atoms): 422 s on 16 vCPUs (AMD EPYC).", "r²SCAN+rVV10 search for a direct attack in VASP, with the learned potential PET-MAD choosing the steps, 5 runs (136 atoms): 7,521 to 13,923 s each on 32 vCPUs (AMD EPYC, Intel Xeon)."]}